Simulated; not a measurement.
{"formula": "Y2Mn17C3", "space_group": "R3", "property": "Bader charges", "method": {"name": "r²SCAN, with Bader's analysis of the density", "program": "our DFT code", "known_error": "In our tests on over 100 crystals, our DFT code's and VASP's mean charges of an element differed by 0.01 e in the median, and by about 0.3 e at most, in perchlorates, where our DFT code's match a calculation with all the electrons."}, "notes": ["Sites are numbered by element in the order of the structure's list, and are given only where an element's atoms differ by 0.05 e or more.", "A Bader charge is not an oxidation state: in a salt it's usually smaller, and in an alloy it also counts how the atoms share the space.", "Our own script averages the atoms' charges, and gives any maximum of the density on a bond between two like atoms of a non-metal or metalloid to those atoms.", "Electrons between the atoms, as in an electride, count as an atom's unless the density has a maximum there.", "The remaining notes are on the crystal's structure and ground state.", "A non-collinear magnetic order, of which none was calculated, may be lower.", "r²SCAN can give a metal moments that are too large, or that the real one lacks, and can choose the wrong order.", "r²SCAN's large moments on Mn made several metals' volumes over 5% too large in our tests."], "caution": "The crystal's structure or ground state is in some doubt; see the notes after the results.", "structure": {"cell": {"a": 8.908, "c": 13.314}, "sites": [["Y", "3a", 0, 0, 0], ["Y", "3a", 0, 0, 0.3226], ["Mn", "3a", 0, 0, 0.5576], ["Mn", "3a", 0, 0, 0.7554], ["Mn", "9b", 0.0025, 0.4995, 0.8108], ["Mn", "9b", 0.0027, 0.2806, 0.6594], ["Mn", "9b", 0.0499, 0.6693, 0.3266], ["Mn", "9b", 0.1648, 0.3361, 0.847], ["Mn", "9b", 0.1739, 0.8245, 0.4948], ["C", "9b", 0.0002, 0.4963, 0.6629]], "relaxed_in": "r²SCAN", "starting_structure": "a calculated one from the Alexandria database"}, "values": {"mean_charges_e": {"Y": 1.76, "Mn": 0.09, "C": -1.66}, "charges_of_unlike_sites_e": {"Mn1": 0.06, "Mn2": 0.09, "Mn3": 0.17, "Mn4": 0.07, "Mn5": 0.15, "Mn6": 0.16, "Mn7": -0.12}, "mean_basin_volumes_Å3": {"Y": 14.8, "Mn": 14.0, "C": 12.2}}, "ground_state": {"method": "r²SCAN", "program": "our DFT code", "energy_above_hull_meV_per_atom": 26, "magnetic_order": "ferrimagnetic", "kind_of_order_is_decided_in_this_method": false}, "notes_on_the_results": {"notes": ["The remaining notes are on the crystal's structure and ground state.", "The crystal's structure is within 0.1 Å of space group R3m.", "The crystal's relaxation began in space group R-3m with 22 atoms in the primitive cell, and didn't keep that symmetry.", "The magnetic order is undecided, since the runs disagree on how the lowest states rank.", "Against the structure on which the magnetic orders were first compared, the lowest one's relaxation strains the crystal by up to 2.0% and shifts atoms by up to 0.15 Å."]}, "run_times": {"this_property": ["Our DFT code, r²SCAN single point with Bader charges (22 atoms, 400 k-points, spin-polarised): 4.0 min on 16 vCPUs (Intel Xeon)."]}}